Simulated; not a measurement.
{"formula": "KCN", "space_group": "Pmmn", "property": "relaxed structure and ground state", "method": {"name": "rVV10", "program": "VASP 6.6.1", "in_general": "The crystal is relaxed with density functional theory in VASP, a plane-wave PAW code, using rVV10, a nonlocal van der Waals functional, with spin. DFT starts from a learned potential's guess (PET-MAD or PET-OMat) where that lies near the starting structure, and from the starting structure too where the guess goes far. A few collinear magnetic orders are tried wherever a moment survives, and the relaxation keeps the starting symmetry unless such an order lowers it. All this is at 0 K, for perfectly ordered crystals, without zero-point energy, spin–orbit coupling or a Hubbard U. VASP gives the energies, forces and stresses, and our own optimiser moves the atoms and the cell, with the stress corrected for the finite cutoff.", "caveats": ["At room temperature it is cubic, with its CN ions oriented at random. This is the ordered orthorhombic form that it takes when cold."]}, "values": {"volume_Å3_per_atom": 21.81, "density_g_per_cm3": 1.65, "formation_energy_eV_per_atom": -0.38, "band_gap_eV": 4.97, "least_direct_gap_eV": 5.25, "magnetic_order": "none"}, "structure": {"origin_choice": 2, "cell": {"a": 4.117, "b": 6.021, "c": 5.28}, "sites": [["K", "2a", 0.25, 0.25, 0.2245], ["C", "2b", 0.25, 0.75, 0.3638], ["N", "2b", 0.25, 0.75, 0.1408]], "relaxed_in": "rVV10", "starting_structure": "a calculated one from the Materials Cloud three-dimensional crystals database, as copied in the data set Massive Atomic Diversity", "before_relaxation": {"space_group": "Pmmn", "origin_choice": 2, "cell": {"a": 4.145, "b": 6.061, "c": 5.267}, "sites": [["K", "2a", 0.25, 0.25, 0.2275], ["C", "2b", 0.25, 0.75, 0.3602], ["N", "2b", 0.25, 0.75, 0.1366]]}}, "notes_on_the_results": {"notes": ["Relaxed KCN: space group Pmmn, 6 atoms in the primitive cell, 21.81 Å³ per atom, 1.65 g/cm³", "Neighbours: K has 4 N (2 at 2.82 and 2 at 3.04 Å) and 4 C (2 at 2.99 and 2 at 3.10 Å). C has 1 N at 1.18 Å and 4 K (2 at 2.99 and 2 at 3.10 Å). N has 1 C at 1.18 Å and 4 K (2 at 2.82 and 2 at 3.04 Å).", "Formation energy: −0.380 eV per atom, from bcc K (space group Im-3m), graphite (space group P6_3/mmc) and N₂ molecules.", "Magnetism: no moments survive from a start with parallel spins.", "Band gap (rVV10): 4.97 eV, indirect, from the zone-boundary point k = (0, 0, 0.5) to Γ. The least direct gap is 5.25 eV, at a point near k = (0, 0, 0.24). Here k is in the reciprocal axes of the conventional cell."]}, "run_times": {"this_calculation": ["VASP, rVV10 single point, 2 runs (6 atoms): 10 s (36 k-points, spin-polarised, light settings) and 23 s (144 k-points) on 16 vCPUs.", "The learned potential PET-OMat, finite-difference Hessian to precondition DFT's relaxation (6 atoms): 8 s on 4 vCPUs (AMD EPYC).", "VASP, rVV10 relaxation (6 atoms, 36 k-points, 4 steps): 60 s on 16 vCPUs (AMD EPYC).", "VASP, rVV10 single point with band energies (6 atoms, 72 k-points, bands at 137 k-points): 61 s on 16 vCPUs (AMD EPYC).", "Together these used 42 vCPU-minutes."]}}